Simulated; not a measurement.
{"what": "Modifying a surface, as before an etch: added HF, on GaN(0001), with NH₂ on three in four of the top Ga atoms and NH₃ on the rest", "coverage": "4 HF molecules in the cell, which is 3.8 per nm², or 1/3 for each (1×1) cell of the unreconstructed face", "series": "The coverage changes, through 1, 2, 4, 6 and 8 in the cell.", "method": "Plane-wave PAW DFT in our DFT code, with a smooth cutoff centred on 570 eV, a Γ-centred 2×2 mesh, a dipole correction, and Gaussian smearing of 0.02 eV, extrapolated to zero. Slabs and gases were relaxed in r²SCAN+rVV10. RPBE, rev-vdW-DF2 and HSE06 are single points on the r²SCAN+rVV10 structures and lattice, and of those only rev-vdW-DF2 has dispersion. The cell keeps the untreated lattice, so a modified layer can be strained. Energies have no zero-point, thermal or spin–orbit terms, and none is a barrier. Each slab's energy had a search for lower electronic states, spin-polarised ones included (a lighter one in HSE06). Each gas is the lowest of a few shapes, in each functional's own lowest spin, which needn't be the measured ground state.", "starting_surface": "Ga₄₈H₃₆N₆₀, over 104.9 Å². The slab was cut from the bulk crystal, with 4 bilayers, and H on three in four of the back's N atoms, which fills its bands. The lowest 2 bilayers and those H are held. The best arrangements from annealing with the learned potential PET-MAD-S were at most 0.01 eV lower in DFT. The slab is undoped, so the field of the crystal's spontaneous polarisation isn't screened by carriers.", "search": "Basin hopping with short anneals, on the learned potentials PET-MAD-XS and PET-MAD-S (1.6), which have no spin, tried 6,221 structures, with the added atoms on the surface, in its bonds and beneath it. The lowest structures on like materials, at a neighbouring coverage (after a further search) and with other added elements were also tried here, first on a learned potential. The structure shown was missed by this coverage's own search, and found by a further search from a neighbouring coverage's lowest. The surface's own atoms could move, but none was added or lost. A structure didn't count if a molecule had come off (but for a hydride that hydrogen bonds hold), if two like added atoms had bonded, if one lay among the held atoms, or if it stood over 6 Å above the starting top. DFT calculated 20 of them and relaxed 9, with PET-MAD-S choosing the optimiser's steps. The lowest in this cell needn't be the real surface's form, nor one that it can reach.", "known_errors": "This surface's values haven't been checked against measurements. On elemental metals, r²SCAN+rVV10 overbound 14 measured adatoms by a mean 12% of their bonds (0.41 eV), and RPBE erred by 5%. Against nine measured enthalpies of reactions among main-group gases, the bare electronic energies were off by a mean 2% (0.16 eV) in r²SCAN+rVV10, 8% in RPBE, 5% in rev-vdW-DF2 and 2% in HSE06. Against four of tungsten's fluorides, which also lack spin–orbit coupling, r²SCAN+rVV10 overbound by a mean 7% (0.9 eV). Removal energies haven't been checked against measurements, and aren't etch rates. They can jump by several eV between coverages, with how well the hole heals. Of about 1,600 whose remaining atoms another calculation also reached, a fifth were over 10% lower with the rest in its lowest known form. RPBE's removal energies can be far below the others'. In one test each on Si, TiN and HfO₂, relaxing the slabs in RPBE at its own volume raised them by 1, 5 and 19% (up to 0.65 eV), which closed under a fifth of that difference. A second search, twice as hard and from another seed, ended over 0.05 eV a cell above or below the first in 3 of 78 plain overlayers, and in 33 of 76 rebuilt layers. Those 33 differed by a median 3% of the mean reaction energy (0.04 eV), and four by over 10%. On the same structures and one k-point, VASP differed from our DFT code by a mean 0.7% in both 173 reaction energies (0.01 eV) and 100 removal energies (0.03 eV).", "lowest_structure_in_r²SCAN+rVV10": "The added atoms lie on the surface, and break none of its back bonds. Still whole: 0 of the 4 HF. Formed, and still on the surface: 4 NH₃.", "reaction_energies_eV (negative is downhill)": [{"reaction": "HF(g) → HF(surface, split or whole)", "mean_from_the_starting_surface": {"r²SCAN+rVV10": -1.5, "RPBE": -1.41, "rev-vdW-DF2": -1.41, "HSE06": -1.39}, "methods_on_its_sign": "they agree", "mean_from_2_to_4_in_the_cell": {"r²SCAN+rVV10": -1.44, "RPBE": -1.35, "rev-vdW-DF2": -1.35, "HSE06": -1.33}}], "taking_off_an_atom": {"about": "The energy to take one atom of the surface into the gas, alone or with ligands from within 5 Å. PET-MAD-S ranked up to 12 unlike atoms that have enough within that reach, mostly with only their own and the nearest others, and DFT relaxed what the easiest of those left behind. That had no further search, so each value is an upper bound on its reaction's energy in this cell. A lone atom was taken from a modified site. Bonds and moves are net changes, since a like atom can drop into the hole. Only these products were tried.", "from_this_surface": [{"leaves_as": "GaF₃(g)", "its_unpaired_electrons_in_r²SCAN+rVV10": 0, "energy_eV": {"r²SCAN+rVV10": 7.72, "RPBE": 6.65, "rev-vdW-DF2": 7.25, "HSE06": 7.26}, "methods_on_the_sign": "they agree", "bonds_cut": {"Ga–N": 4, "Ga–F": 3}, "net_bonds_gained_by_the_rest": {"Ga–N": 2}, "its_ligands": "It had none of its 3 ligands, and took 3 from other atoms.", "atoms_tried": 5, "largest_move_of_the_rest_Å": 5.88, "with_the_rest_in_its_lowest_known_form": {"about": "Another calculation reached a lower structure of the remaining atoms, by taking GaF₃ off the surface with added HF (4 in the cell), in another structure of that surface. Getting there from this one may take several hops, which weren't calculated.", "energy_eV": {"r²SCAN+rVV10": 7.5, "RPBE": 6.93, "rev-vdW-DF2": 7.16, "HSE06": 7.22}}}, {"leaves_as": "NH₃(g)", "its_unpaired_electrons_in_r²SCAN+rVV10": 0, "energy_eV": {"r²SCAN+rVV10": 0.42, "RPBE": 0.03, "rev-vdW-DF2": 0.36, "HSE06": 0.21}, "methods_on_the_sign": "too near zero to tell", "its_ligands": "It had 3 of its 3 ligands already.", "atoms_tried": 11, "largest_move_of_the_rest_Å": 0.53}]}, "the_modified_layer": {"about": "All in r²SCAN+rVV10, as means over each group. For the surface's own atoms, two numbers are the values before and after the modification. Bonds are judged by distance. A back bond joins two of the starting surface's atoms, other than H and terminal groups, and counts as broken once it's 25% longer or another atom has gone into it. ICOHP (more negative for a stronger covalent bond, and not a bond energy) and the bond order ICOBI come from our DFT code's own, still provisional projection, and compare only between bonds of the same elements. Bader's charges are left out where their basins are in doubt. Löwdin's depend on the projection, and show only trends.", "added_atoms": [{"atoms": "4 F, bonded to 1 Ga", "height_over_those_Å": 1.82, "Bader_charge_e": -0.79, "Löwdin_charge_e": -0.53, "F–Ga": {"length_Å": 1.824, "ICOHP_eV": -6.21, "ICOBI": 0.54}}, {"atoms": "4 H, bonded to 1 N", "height_over_those_Å": 0.76, "Bader_charge_e": 0.35, "Löwdin_charge_e": 0.32, "H–N": {"length_Å": 1.013, "ICOHP_eV": -8.78, "ICOBI": 0.9}}], "lowest_and_highest_added_atom_over_the_starting_top_Å": [-0.72, 3.6], "mean_distance_to_the_nearest_like_added_atom_Å": {"H": 3.93, "F": 3.77}, "the_surface's_atoms": [{"atoms": "4 Ga, bonded to 1 F of the added atoms", "rise_Å": -0.1, "Bader_charge_e": [1.68, 1.77], "change_of_Löwdin_charge_e": 0.12, "back_bonds_an_atom": {"before": 3.0, "kept": 3.0}, "kept_back_bonds": {"to": "N", "length_Å": [1.949, 1.925], "ICOHP_eV": [-5.63, -5.91], "ICOBI": [0.662, 0.684]}}, {"atoms": "4 lifted N, bonded to 1 H of the added atoms", "rise_Å": 2.51, "Bader_charge_e": [-1.31, -1.12], "change_of_Löwdin_charge_e": 0.05}], "broken_back_bonds_in_the_cell": 0, "held_by_hydrogen_bonds_alone": {"NH₃": 4}}, "levels_eV": {"about": "The edges are the highest filled and lowest empty levels on the mesh, from the vacuum over the top face. The whole slab's are often states of its untreated back, so the upper half's take only levels with a third or more of their weight above about the starting slab's middle, and can jump by 1 eV or more as a level crosses that share. They are a thin slab's, which may be surface states, and aren't the bulk's ionisation energy or electron affinity.", "edges": {"r²SCAN+rVV10": {"before": {"whole_slab": [-5.29, -2.61], "upper_half": [-5.29, -1.78]}, "after": {"whole_slab": [-5.29, -2.73], "upper_half": [-5.29, -1.86]}}, "HSE06": {"before": {"whole_slab": [-5.84, -2.39], "upper_half": [-5.84, -1.61]}, "after": {"whole_slab": [-5.93, -2.54], "upper_half": [-5.93, -1.72]}}}, "rise_of_the_vacuum_level_over_the_held_atoms'_potential": {"r²SCAN+rVV10": 0.11, "RPBE": 0.11, "rev-vdW-DF2": 0.08, "HSE06": 0.16}}, "other_structures": {"others_that_r²SCAN+rVV10_relaxed_to_within_0.01_to_0.2_eV_a_cell": 3, "some_with_other_sites_or_bonds (which needn't be the next lowest)": [{"r²SCAN+rVV10_energy_above_this_one_eV_a_cell": 0.6, "added_atoms": "4 F bonded to 1 Ga; 4 H bonded to 1 N. Broken bonds of the surface's own: 3."}]}, "structure": {"about": "Relaxed in r²SCAN+rVV10, in Cartesian Å, and without its 81 deepest atoms.", "cell": [[11.006, 0.0, 0.0], [-5.503, 9.531, 0.0], [0.0, 0.0, 31.0]], "added": ["H 4.22 2.53 17.43", "H 8.01 1.77 16.32", "H -2.45 8.33 16.30", "H 3.23 6.01 16.25", "F 1.82 9.49 13.12", "F 7.48 3.23 13.12", "F 1.85 6.33 13.12", "F 1.84 0.08 13.11"], "others": ["N 4.23 2.24 16.46", "H 5.21 2.06 16.22", "H 2.09 4.86 16.22", "H 3.52 0.33 15.94", "H 3.95 3.05 15.91", "N 7.26 1.65 15.65", "N 2.75 5.37 15.64", "N -2.29 8.97 15.53", "H 7.45 0.80 15.13", "H -3.19 9.15 15.09", "H 2.20 5.93 14.98", "H 7.33 2.41 14.97", "H -1.34 8.29 13.98", "H 3.99 4.99 13.89", "H 4.02 1.25 13.82", "H 2.03 3.92 13.78", "H 5.17 7.51 13.78", "H -3.08 5.93 13.77", "H 2.14 2.30 13.70", "H 9.23 1.85 13.68", "H -0.12 4.40 13.68", "H -1.75 4.35 13.66", "H 3.59 7.95 13.65", "H -0.10 2.04 13.62", "H 5.63 1.33 13.62", "H -3.72 7.41 13.61", "H 5.62 5.16 13.57", "H 0.25 8.11 13.55", "H -0.75 6.77 13.54", "H 10.19 0.47 13.53", "H 4.87 3.62 13.53", "N -0.70 7.79 13.33", "N -0.95 4.88 13.32", "N 4.77 4.64 13.32", "N 1.65 3.10 13.32", "N 4.53 8.15 13.32", "N 7.18 6.44 13.31", "N 4.75 1.73 13.30", "N 10.10 1.49 13.29", "Ga 4.59 7.95 11.44", "Ga 4.59 1.59 11.43", "Ga 1.83 3.18 11.43", "Ga -3.67 6.37 11.43", "Ga -0.91 4.77 11.42", "Ga -0.93 7.94 11.37", "Ga 4.58 4.76 11.35", "Ga 10.08 1.59 11.31", "Ga 7.34 0.00 11.30", "Ga 1.84 6.35 11.29", "Ga 7.35 3.18 11.29", "Ga 1.83 0.00 11.29", "N -1.82 9.53 10.75", "N 3.66 3.17 10.74", "N 3.68 6.35 10.74", "N 6.42 4.77 10.74", "N 0.91 4.76 10.74", "N -1.84 6.36 10.74", "N 6.41 7.94 10.74", "N 0.91 7.94 10.73", "N 6.42 1.59 10.73", "N 0.91 1.60 10.72", "N -1.82 3.18 10.72", "N 3.67 9.53 10.71"]}, "beyond_DFT": {"method": "The RPA is exact exchange and the random-phase approximation's correlation on PBEsol's orbitals, in our DFT code, as single points without spin on the r²SCAN+rVV10 structures, and rSE adds renormalised single excitations. The slabs have one shifted k-point, or 2×2 where that needed a large correction, and 10 Å or more of vacuum, and the response a cutoff of 200 eV, with our DFT code's own corrections for the mesh and that cutoff. A 2×2 mesh moved three such energies by at most 2%, and six with large corrections by 1 to 22% (about 0.02 eV at most). 400 eV moved three on Si(100) by about 1%. These values haven't been checked against measurements.", "k_mesh": "1×1", "reaction": "HF(g) → HF(surface, split or whole)", "mean_from_the_starting_surface_eV": {"RPA": -1.38, "RPA+rSE": -1.51}}, "run_times": ["r²SCAN+rVV10 relaxation of the starting surface in our DFT code, with other functionals' single points (144 atoms): 469 s on 16 vCPUs (AMD EPYC).", "r²SCAN+rVV10 relaxations of a gas in our DFT code, with other functionals' single points, 3 runs (2 to 4 atoms): 56 to 1,851 s each on 8 vCPUs (AMD EPYC, Intel Xeon).", "relaxations with the treatment undone, on the learned potential PET-MAD-S (1.6): 109 s on 16 vCPUs (AMD EPYC 9755).", "HSE06 single points in our DFT code, from r²SCAN+rVV10's states, 2 runs (144 to 152 atoms): 39 to 91 s each on one H100.", "basin hopping on the learned potentials PET-MAD-XS and PET-MAD-S (1.6), 4 runs (152 atoms): 3,986 to 5,812 s each on 16 vCPUs (AMD EPYC, Intel Xeon).", "r²SCAN+rVV10 relaxations of a coverage's candidates in our DFT code, with other functionals' single points, 2 runs (152 atoms): 1,463 to 4,495 s each on 16 vCPUs (AMD EPYC 9755, Intel Xeon).", "relaxations with a learned potential, and not DFT, 4 runs (152 atoms): 1 to 6 s each on one shared H100.", "r²SCAN+rVV10 relaxations of the surfaces that products leave behind, in our DFT code, with other functionals' single points (148 atoms): 3,445 s on 16 vCPUs (AMD EPYC 9755).", "the RPA on PBEsol's orbitals, in our DFT code, 2 runs (144 to 152 atoms): 53 to 63 s each on one H100.", "the RPA on PBEsol's orbitals, in our DFT code (2 atoms): 10 s on one H200."]}